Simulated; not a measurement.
{"formula": "CeO", "space_group": "Fm-3m", "property": "phonon-limited electrical resistivity", "method": {"name": "An attempt at harmonic phonons and their coupling to each spin's electrons by linear response in PBEsol, without spin–orbit coupling", "program": "dft", "known_error": "It leaves out magnons and disorder of the spins, and in our tests it gave 0.24 to 0.79 times the measured resistivities of seven magnets that are ordered at 300 K, and Fe's current a polarisation of 21%, against 77% measured in a film (arXiv:2412.20531), but no crystal in those tests has f electrons among its bands."}, "notes": ["It's in PBEsol since we don't run r²SCAN's linear response on magnets.", "The remaining notes are on the crystal's structure and ground state.", "r²SCAN leaves the 4f electron of trivalent Ce at the Fermi level, which can make an insulator a metal. A partly filled 4f shell has several states in r²SCAN, and a calculation can end in one that is up to 0.1 eV per atom above the lowest.", "Without a U, r²SCAN can turn an insulating oxide or halide with moments into a metal.", "r²SCAN can give a metal moments that are too large, or that the real one lacks, and can choose the wrong order."], "caution": "The crystal's structure or ground state is in some doubt; see the notes after the results.", "structure": {"cell": {"a": 5.013}, "sites": [["Ce", "4a", 0, 0, 0], ["O", "4b", 0.5, 0.5, 0.5]], "relaxed_in": "r²SCAN", "starting_structure": "a calculated one from the Materials Project"}, "values": {"resistivity_300K_microohm_cm": null}, "ground_state": {"method": "r²SCAN", "program": "dft", "energy_above_hull_meV_per_atom": 0, "magnetic_order": "antiferromagnetic", "kind_of_order_is_decided_in_this_method": false}, "notes_on_the_results": {"notes": ["No value is given. PBEsol loses its moments, so the response would be of another state than the ground state's. Either state may be the real one. PBEsol treats the f electrons of Ce as ordinary band electrons, which is wrong where they are nearly localised.", "The remaining notes are on the crystal's structure and ground state.", "The magnetic order is undecided, since the states that were compared may fill their orbitals differently."]}, "run_times": {"this_property": ["PBEsol single point (4 atoms, 196 k-points, spin-polarised): 6 s on 4 vCPUs (AMD EPYC).", "PBEsol relaxation (4 atoms, 784 k-points, 5 steps): 7 s on 4 vCPUs (AMD EPYC).", "PBEsol relaxation, 2 runs (4 atoms, 4,000 k-points): 7 s (spin-polarised, 2 steps) and 10 s (4 steps) on 16 vCPUs (AMD EPYC).", "Together these used 5.4 vCPU-minutes."]}}